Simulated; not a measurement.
{"material": "amorphous SiO₂/largely crystalline HfO₂ with an oxide layer of 50% Dy and 50% Po", "family": "dipole layers between amorphous silica and largely crystalline hafnia", "design": {"dopant": "Dy", "codopant": "Po", "share": 50}, "added_cations_1e14_per_cm2": {"Dy": 3.63, "Po": 3.63}, "method": "Learned potentials made this structure. NEP89 quenched the two films, and PET-MAD relaxed them, and then, with every mass set to 25 u, melted the middle of the stack at 5000 K, held it at 3200 K for 4.5 ps, cooled it to 1400 K in 9 ps and then to 100 K, and relaxed it. r²SCAN in our DFT code at 500 eV (PAW, Γ point, dipole correction) then relaxed it for up to 12 steps, towards 0.12 eV/Å. Atoms tagged 0 stayed where the potentials put them, and those tagged 2 moved as one body. The undoped stacks' and crystalline oxides' values were calculated beforehand in our DFT code, with the same PAW files. A threshold shift is the vacuum step of a blank, which is the same stack with a layer of HfO₂, less this stack's. The learned potential is poor for open 4f shells, so it melted Y in place of Dy, and only the DFT relaxation tells the two apart. There Dy is trivalent, with its 4f electrons held in the core, so their levels are left out of the gap.", "check_against_measurements": "This method missed its check: for six elements, differences between mean shifts were 0.32 V off, where 0.25 was allowed and predicting no change gives 0.44. That supports a large change's direction, and not its size. The other quantities are unchecked. Measured with Dy alone, in other stacks: about −0.25 V from a 1 nm cap, of which an unknown share reached the interface (Van Elshocht et al., Journal of Vacuum Science and Technology B 27, 209, 2009). No measured shift was compared for Po.", "limits": "There is no silicon channel, gate metal or fixed charge, and the layer was put at the interface by hand. The potentials have no explicit long-range electrostatics. PET-MAD's energies favour large dipoles more than r²SCAN's do, so it probably exaggerates differences between layers. The slab's free faces can set its gap. The melt's height is fixed by an assumed volume for each oxide, which the added thickness mostly repeats.", "note": "This is one small glass. Its step scatters from glass to glass by 0.6 to 1.2 V, depending on the layer, so only the mean of many is a prediction. A state's shares are as our DFT code divides it among the atoms, and another division would give other shares.", "caution": "Some of these results are doubtful; see the notes after them.", "zero_of_the_shifts": "The blank only adds HfO₂ to HfO₂, which should shift nothing, yet its vacuum step lies 0.26 ± 0.05 V from that of the stack with no layer, for an unknown cause. So the zero of these shifts is unsure by about that much, and those from the blank were mostly more negative than the measured ones.", "threshold_shift_of_all_cells_V": {"mean": -0.681, "standard_error": 0.073, "cells": 126, "mean_from_the_stack_with_no_layer": -0.402}, "r2SCAN": {"vacuum_step_hafnia_less_silica_eV": -0.671, "slab_gap_eV": 2.257, "highest_filled_state_shares": {"O": 0.94, "Si": 0.0, "Hf": 0.02, "Dy": 0.01, "Po": 0.02}, "lowest_empty_state_shares": {"O": 0.41, "Si": 0.04, "Hf": 0.0, "Dy": 0.0, "Po": 0.55}, "threshold_shift_V": -0.68, "largest_force_left_eV_per_angstrom": 0.104, "dopants": {"Dy": {"effective_coordination_number": 4.98, "oxygen_bond_angstrom": 2.256, "share_of_its_oxygens_on_Si": 0.5, "share_of_its_oxygens_on_Hf": 0.5}, "Po": {"effective_coordination_number": 4.18, "oxygen_bond_angstrom": 2.115, "share_of_its_oxygens_on_Si": 0.44, "share_of_its_oxygens_on_Hf": 0.44}}, "Si_O_Si_bridges": 41, "oxygens_on_one_Si": 14, "O_O_bonds": 0}, "structure_from_the_learned_potentials": {"cell_angstrom": [10.5, 10.5, 29.0], "elements": "O O O O Si O O Si O Si O Si O O O O O Si Si O O Si Si Si O Si O O O Si O O O Si Si O O O Si O Si O O Si O Si O O Si O O O O O Si O O O O O O Si O Si Si O O O Si O O Si O O Hf O O O O O Hf O Hf Hf O O O Hf Hf O Hf Hf O O Hf Hf O O O O O O O O O Hf O O Hf Hf O O O O O O O Hf O O O Hf Hf Hf O Hf Hf O O O Hf O O O Hf O O O Hf O Hf O Hf O O O Dy O Po O Dy Po Po O Dy O O O O O O Dy O Po O O", "tags": "1110101011001110101010100111111101010000011100000000000110011100111100011122121222121121222221111111221212212122121121211121112222122112211121221111111111111111111111", "positions_angstrom": [[4.69, 5.47, 11.624], [9.116, 8.637, 11.842], [1.847, 1.075, 13.363], [5.884, 2.443, 5.498], [1.119, 10.186, 13.746], [0.564, 1.267, 5.414], [6.895, 0.717, 13.526], [8.22, 1.629, 8.299], [8.43, 5.964, 9.486], [7.344, 4.212, 15.456], [4.979, 0.571, 7.264], [3.121, 4.092, 7.681], [6.525, 9.334, 11.71], [0.336, 6.64, 11.666], [5.101, 9.175, 13.919], [8.508, 2.124, 5.259], [6.142, 4.813, 14.57], [9.2, 8.319, 5.876], [1.522, 7.759, 8.971], [8.0, 7.351, 5.27], [5.644, 1.083, 9.746], [5.835, 0.018, 8.517], [7.651, 8.319, 11.244], [1.862, 1.843, 8.776], [3.276, 1.653, 5.63], [4.49, 7.721, 9.044], [8.552, 2.202, 9.769], [3.533, 4.751, 9.161], [2.115, 4.719, 11.273], [3.642, 4.501, 10.801], [10.177, 4.241, 10.554], [1.066, 6.184, 9.209], [7.012, 6.582, 7.547], [0.771, 5.424, 10.65], [3.934, 6.487, 6.168], [3.011, 7.917, 9.678], [9.583, 1.3, 7.495], [5.411, 6.386, 5.474], [4.66, 1.943, 6.448], [0.157, 7.94, 5.226], [6.974, 6.236, 5.946], [0.537, 8.623, 9.944], [3.08, 1.434, 9.772], [9.9, 2.609, 10.642], [1.915, 0.639, 7.684], [9.534, 1.0, 5.892], [1.792, 3.168, 7.813], [2.84, 7.321, 5.309], [8.152, 7.243, 8.507], [7.395, 0.229, 8.11], [2.162, 9.77, 5.423], [4.149, 7.168, 7.61], [7.429, 4.682, 5.627], [3.195, 5.057, 6.393], [1.643, 8.293, 5.806], [4.601, 0.594, 12.047], [4.388, 3.081, 11.12], [9.048, 9.944, 5.625], [7.467, 2.858, 7.54], [7.78, 8.37, 9.623], [7.445, 2.591, 15.886], [5.792, 10.256, 12.87], [4.41, 3.12, 7.538], [1.981, 0.748, 6.039], [4.402, 1.498, 10.71], [0.622, 1.914, 9.815], [5.261, 9.109, 8.917], [10.114, 10.425, 14.398], [7.337, 3.072, 5.932], [9.196, 7.953, 7.479], [1.437, 8.235, 7.403], [0.161, 8.27, 11.494], [3.683, 1.294, 16.106], [0.263, 0.706, 19.922], [2.139, 0.611, 23.346], [0.387, 7.009, 23.77], [7.169, 0.72, 19.09], [2.143, 9.858, 21.761], [5.58, 3.043, 18.172], [5.64, 9.865, 21.758], [9.138, 0.612, 23.344], [5.64, 7.338, 21.959], [9.029, 10.087, 19.507], [5.639, 0.615, 23.342], [7.39, 8.855, 20.084], [0.713, 1.917, 16.007], [5.639, 2.088, 21.952], [0.36, 2.19, 18.503], [7.39, 8.452, 22.242], [7.39, 4.569, 23.715], [5.639, 5.864, 23.346], [0.391, 3.197, 22.244], [3.891, 4.568, 23.718], [5.362, 6.055, 18.031], [7.578, 2.439, 18.01], [3.686, 2.304, 18.021], [4.024, 0.727, 19.334], [0.446, 5.952, 19.9], [1.067, 9.101, 12.527], [2.006, 3.396, 18.304], [0.389, 4.567, 23.715], [9.14, 7.333, 21.949], [9.294, 3.493, 18.174], [7.392, 7.012, 23.768], [3.828, 7.348, 16.231], [7.39, 3.201, 22.241], [2.139, 7.33, 21.955], [8.153, 6.938, 15.551], [3.888, 8.45, 22.245], [9.167, 4.844, 19.677], [7.39, 9.819, 23.716], [0.388, 9.817, 23.712], [7.428, 3.413, 20.018], [2.14, 2.08, 21.954], [1.857, 0.831, 18.011], [3.858, 8.715, 20.099], [3.887, 7.01, 23.774], [5.59, 4.673, 19.586], [9.141, 2.083, 21.954], [3.891, 5.966, 19.947], [3.861, 3.431, 20.065], [2.183, 4.831, 19.718], [3.889, 3.201, 22.243], [2.58, 5.685, 15.95], [7.354, 5.879, 19.604], [2.106, 10.085, 19.622], [2.139, 5.861, 23.347], [5.639, 4.616, 21.76], [3.889, 1.76, 23.77], [3.891, 9.818, 23.719], [5.641, 9.95, 19.586], [7.388, 1.762, 23.767], [9.137, 9.861, 21.758], [9.288, 0.978, 17.786], [3.892, 7.404, 18.406], [9.14, 4.61, 21.757], [0.389, 1.758, 23.773], [0.354, 3.432, 20.183], [0.462, 7.384, 18.403], [0.772, 4.853, 15.554], [9.139, 5.863, 23.341], [8.76, 4.341, 14.622], [0.39, 8.446, 22.241], [2.142, 4.609, 21.762], [9.6, 2.206, 12.148], [0.476, 8.666, 20.098], [8.74, 1.688, 14.033], [9.336, 6.199, 18.073], [2.338, 2.482, 14.964], [3.431, 3.919, 16.362], [4.005, 9.494, 15.808], [6.706, 5.335, 10.57], [7.406, 6.806, 17.586], [1.963, 9.588, 15.018], [5.058, 6.442, 13.746], [7.34, 4.803, 16.996], [3.161, 5.824, 14.093], [0.519, 7.396, 16.212], [5.185, 9.022, 17.852], [2.105, 8.777, 18.04], [2.209, 6.164, 18.045], [0.37, 10.052, 16.539], [5.591, 6.776, 9.726], [9.932, 6.221, 14.796], [7.182, 6.819, 11.898], [9.559, 8.91, 17.985]]}, "structure_after_r2SCAN": {"cell_angstrom": [10.5, 10.5, 29.0], "elements": "O O O O Si O O Si O Si O Si O O O O O Si Si O O Si Si Si O Si O O O Si O O O Si Si O O O Si O Si O O Si O Si O O Si O O O O O Si O O O O O O Si O Si Si O O O Si O O Si O O Hf O O O O O Hf O Hf Hf O O O Hf Hf O Hf Hf O O Hf Hf O O O O O O O O O Hf O O Hf Hf O O O O O O O Hf O O O Hf Hf Hf O Hf Hf O O O Hf O O O Hf O O O Hf O Hf O Hf O O O Dy O Po O Dy Po Po O Dy O O O O O O Dy O Po O O", "tags": "1110101011001110101010100111111101010000011100000000000110011100111100011122121222121121222221111111221212212122121121211121112222122112211121221111111111111111111111", "positions_angstrom": [[4.595, 5.617, 11.549], [9.111, 8.626, 11.776], [1.714, 1.186, 12.974], [5.884, 2.443, 5.498], [1.003, 10.319, 13.405], [0.564, 1.267, 5.414], [6.9, 0.817, 13.46], [8.22, 1.629, 8.299], [8.373, 5.997, 9.541], [6.944, 4.383, 15.076], [4.979, 0.571, 7.264], [3.121, 4.092, 7.681], [6.549, 9.504, 11.595], [0.315, 6.633, 11.553], [5.05, 9.299, 13.746], [8.508, 2.124, 5.259], [5.752, 5.014, 14.225], [9.2, 8.319, 5.876], [1.521, 7.732, 8.934], [8.0, 7.351, 5.27], [5.661, 1.134, 9.703], [5.835, 0.018, 8.517], [7.626, 8.422, 11.189], [1.862, 1.843, 8.776], [3.276, 1.653, 5.63], [4.47, 7.73, 9.042], [8.548, 2.183, 9.769], [3.529, 4.809, 9.112], [2.082, 4.654, 11.193], [3.631, 4.577, 10.743], [10.163, 4.251, 10.419], [1.09, 6.154, 9.129], [7.012, 6.582, 7.547], [0.768, 5.404, 10.56], [3.934, 6.487, 6.168], [2.987, 7.906, 9.681], [9.583, 1.3, 7.495], [5.411, 6.386, 5.474], [4.66, 1.943, 6.448], [0.157, 7.94, 5.226], [6.974, 6.236, 5.946], [0.457, 8.589, 9.808], [3.099, 1.519, 9.758], [9.902, 2.634, 10.594], [1.915, 0.639, 7.684], [9.534, 1.0, 5.892], [1.792, 3.168, 7.813], [2.84, 7.321, 5.309], [8.152, 7.243, 8.507], [7.395, 0.229, 8.11], [2.162, 9.77, 5.423], [4.149, 7.168, 7.61], [7.429, 4.682, 5.627], [3.195, 5.057, 6.393], [1.643, 8.293, 5.806], [4.608, 0.738, 12.003], [4.478, 3.201, 11.022], [9.048, 9.944, 5.625], [7.467, 2.858, 7.54], [7.75, 8.411, 9.573], [7.05, 2.777, 15.504], [5.812, 10.391, 12.771], [4.41, 3.12, 7.538], [1.981, 0.748, 6.039], [4.439, 1.608, 10.653], [0.618, 1.891, 9.805], [5.205, 9.142, 8.946], [9.976, 10.507, 14.002], [7.337, 3.072, 5.932], [9.196, 7.953, 7.479], [1.437, 8.235, 7.403], [0.132, 8.26, 11.359], [3.343, 1.593, 15.61], [-0.066, 0.854, 19.388], [1.8, 0.765, 22.816], [0.048, 7.164, 23.24], [6.84, 0.88, 18.615], [1.804, 10.012, 21.231], [5.225, 3.247, 17.656], [5.301, 10.019, 21.228], [8.8, 0.766, 22.814], [5.301, 7.492, 21.429], [8.711, 10.222, 18.977], [5.3, 0.769, 22.812], [7.067, 8.996, 19.528], [0.277, 2.142, 15.511], [5.3, 2.242, 21.422], [0.016, 2.366, 17.988], [7.052, 8.606, 21.712], [7.051, 4.724, 23.185], [5.3, 6.019, 22.816], [0.052, 3.352, 21.714], [3.552, 4.723, 23.188], [5.075, 6.275, 17.542], [7.224, 2.608, 17.575], [3.344, 2.494, 17.512], [3.706, 0.891, 18.769], [0.135, 6.122, 19.411], [1.083, 9.129, 12.294], [1.661, 3.569, 17.768], [0.051, 4.722, 23.185], [8.801, 7.487, 21.419], [8.96, 3.653, 17.662], [7.054, 7.166, 23.238], [3.583, 7.552, 15.725], [7.052, 3.356, 21.711], [1.801, 7.485, 21.425], [7.815, 7.123, 15.109], [3.55, 8.604, 21.715], [8.846, 5.015, 19.164], [7.051, 9.974, 23.186], [0.049, 9.971, 23.182], [7.087, 3.583, 19.492], [1.801, 2.235, 21.424], [1.531, 1.007, 17.49], [3.523, 8.889, 19.571], [3.549, 7.164, 23.244], [5.268, 4.868, 19.072], [8.802, 2.238, 21.424], [3.559, 6.137, 19.439], [3.519, 3.604, 19.532], [1.859, 4.991, 19.199], [3.55, 3.355, 21.713], [2.094, 6.033, 15.363], [7.041, 6.062, 19.136], [1.786, 10.25, 19.112], [1.8, 6.015, 22.817], [5.3, 4.77, 21.23], [3.55, 1.915, 23.24], [3.552, 9.973, 23.189], [5.319, 10.124, 19.106], [7.05, 1.916, 23.237], [8.798, 10.015, 21.228], [8.944, 1.125, 17.267], [3.575, 7.557, 17.9], [8.802, 4.764, 21.227], [0.051, 1.913, 23.243], [0.022, 3.598, 19.652], [0.153, 7.524, 17.917], [0.479, 4.918, 14.68], [8.8, 6.018, 22.811], [8.348, 4.466, 14.186], [0.052, 8.601, 21.711], [1.803, 4.764, 21.232], [9.618, 2.351, 12.125], [0.137, 8.828, 19.568], [8.701, 1.909, 13.989], [9.026, 6.372, 17.581], [1.935, 2.79, 14.472], [2.936, 4.221, 15.754], [3.793, 9.793, 15.477], [6.652, 5.454, 10.682], [7.104, 7.02, 17.157], [1.783, 9.756, 14.727], [4.765, 6.82, 13.632], [7.036, 5.008, 16.588], [2.798, 6.263, 13.579], [0.273, 7.338, 15.649], [4.912, 9.18, 17.372], [1.775, 8.946, 17.527], [1.893, 6.336, 17.531], [0.126, 10.251, 16.124], [5.61, 6.783, 9.654], [9.506, 6.311, 14.257], [7.084, 6.988, 11.909], [9.261, 9.044, 17.441]]}, "notes_on_the_results": {"known_limit": "Where our DFT code holds a lanthanide's 4f shell in the core, it uses pslibrary's PAW files with an added f projector. That projector was set by agreement with VASP, so a repeat in VASP isn't wholly independent. "}, "run_times": ["melt and quench of 2 cells with the learned potential PET-MAD, 64 runs (166 atoms): 2,064 to 7,037 s each on 4 vCPUs (AMD EPYC, Intel Xeon).", "r²SCAN relaxation in our DFT code, 128 runs (166 atoms): 518 to 2,985 s each on 16 vCPUs (AMD EPYC, Intel Xeon).", "HSE06 single point in our DFT code, 4 runs (166 atoms): 875 to 1,582 s each on 16 vCPUs (AMD EPYC, Intel Xeon)."]}